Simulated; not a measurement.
{"material": "amorphous La₅₆Al₄₄ oxide", "family": "amorphous high-κ oxides", "design": {"base": "La", "second": "Al", "second_percent": 44, "third": null, "third_percent": 0, "fourth": null, "fourth_percent": 0, "nitrogen": 0}, "nominal_atomic_percent": {"Al": 17.6, "La": 22.4, "O": 60.0}, "method": "One cell of this glass, which learned potentials quenched from the melt and DFT then relaxed. One cell's values scatter about the glass's. Springs kept the hot anions from pairing. So fast a quench leaves more disorder than a real glass has, and the composition may really crystallise or unmix. VASP then calculated the cells in r²SCAN+rVV10 at one k-point, without spin. A cell counts as relaxed if no force is over 0.15 eV/Å. A learned potential proposes how the ions follow a strain or a field, and directions in which it slides are pinned. That can leave one cell's modulus a fifth too high. The moduli are Voigt's averages, an upper bound. Neighbours are counted within 1.32 times the cation's usual distance to its three nearest anions, and their means are over the cations. The mean bond length averages each kind of bond's median. The formation energy is from the elements' crystals and molecules, whose runs had their own cutoff and k-meshes, with no correction. The electrons' responses are plain r²SCAN's. The spectrum is of independent electrons on a finer mesh, with the empty bands raised by HSE06's shift. Tauc's line is fitted where α is 30,000 to 200,000 per cm, and no gap is given where it ends well below the cells' lowest transitions. The index is at 633 nm, from ε∞ in a finite field, with that spectrum's dispersion.", "check_against_measurements": {"summary": "Against measurements on dense films and bulk glasses of oxides and oxynitrides, this method's mean error, and its root-mean-square error in a change, were: density 1% low and 5% (45 cases); Young's modulus 18% low and 21% (29 cases); index 1% high and 3% (34 cases); dielectric constant κ 3% low and 37% (76 cases); Tauc gap 13% low and 23% (31 cases, and 1 with no value). Over amorphous materials of all sorts, they were 1% high and 2% for 50 bond lengths, and 1% high and 13% for 53 coordination numbers. No formation energy or thermal conductivity was compared.", "properties": {"density": {"bar": "met", "least_change_taken_as_resolved": "12%"}, "Young's modulus": {"bar": "missed, with an error in a change of 21% (23% among films), against a bar of 11% and 64% for predicting no change", "least_change_taken_as_resolved": "26%"}, "refractive index": {"bar": "missed, with an error in a change of 4.1% among films, against a bar of 3.5% and 19% for predicting no change", "least_change_taken_as_resolved": "7%"}, "dielectric constant κ": {"bar": "missed, with an error in a change of 37% (45% among films), against a bar of 15% and 90% for predicting no change", "least_change_taken_as_resolved": "57%"}, "Tauc gap": {"bar": "missed, with an error in a change of 23%, against a bar of 9% and 39% for predicting no change", "least_change_taken_as_resolved": "26%"}, "mean bond length": {"bar": "missed, with an error in a change of 2.7% among films, against a bar of 2% and 22% for predicting no change", "least_change_taken_as_resolved": "4%"}, "mean coordination number": {"bar": "missed, with an error in a change of 13% (15% among films), against a bar of 10% and 69% for predicting no change", "least_change_taken_as_resolved": "17%"}}}, "known_limit": "In the comparison with measurements, five of nine films with much La or Zr had a calculated κ of 1.6 to 1.8 times the measured one, though two of LaLuO₃ had a third too little. So a rise in κ that comes from adding either may not be real.", "atoms_in_the_cell": {"Al": 17, "La": 23, "O": 60}, "density_g_per_cm3": 5.241, "youngs_modulus_gpa": 83.983, "mean_coordination": 5.7, "mean_bond_length_angstrom": 2.277, "formation_energy_ev_per_atom": -3.516, "static_dielectric_constant": 20.51, "refractive_index": 1.934, "tauc_gap_ev": 5.364, "bulk_modulus_gpa": 77.999, "shear_modulus_gpa": 31.799, "electronic_dielectric_constant": 3.641, "hse06_gap_between_levels_at_gamma_ev": 4.756, "failures": [], "structure_from_the_learned_potential": {"cubic_cell_side_angstrom": 11.361, "positions_angstrom": {"Al": [[0.533, 7.853, 4.763], [2.229, 0.697, 4.947], [8.015, 1.052, 6.876], [2.622, 3.622, 6.718], [6.981, 6.472, 9.054], [0.351, 5.748, 7.468], [5.533, 8.478, 5.487], [7.084, 9.868, 0.44], [3.562, 10.086, 7.436], [8.732, 7.501, 11.14], [9.577, 0.338, 1.736], [0.048, 10.305, 3.779], [10.166, 6.187, 2.346], [3.353, 6.168, 5.426], [10.192, 10.386, 6.588], [1.246, 2.722, 9.803], [4.263, 0.434, 2.473]], "La": [[6.81, 6.902, 3.082], [0.714, 4.523, 4.082], [0.321, 8.704, 0.971], [3.273, 10.498, 10.624], [1.603, 1.761, 1.496], [7.075, 9.761, 8.345], [3.553, 6.782, 9.11], [10.379, 0.302, 9.972], [10.722, 5.281, 10.369], [0.297, 8.697, 8.639], [6.731, 1.596, 1.003], [7.529, 10.516, 3.891], [4.449, 2.426, 9.257], [5.012, 1.124, 6.008], [4.53, 3.552, 3.139], [8.508, 3.29, 4.001], [8.998, 7.057, 6.191], [2.466, 5.515, 0.844], [8.132, 3.218, 8.824], [11.083, 2.128, 6.714], [6.006, 5.095, 0.139], [5.87, 4.686, 6.279], [3.45, 8.489, 2.805]], "O": [[7.797, 8.835, 10.555], [8.182, 6.005, 10.327], [4.641, 6.056, 2.043], [9.377, 9.139, 7.512], [6.9, 11.151, 6.211], [6.054, 2.912, 4.817], [10.632, 6.865, 3.934], [1.071, 3.843, 11.15], [10.874, 2.542, 9.293], [4.193, 0.056, 8.449], [3.291, 4.459, 5.002], [2.546, 8.016, 0.517], [4.948, 6.84, 5.008], [4.303, 3.115, 7.079], [0.208, 7.222, 6.49], [6.922, 9.014, 1.971], [6.657, 3.83, 2.028], [10.059, 5.38, 7.998], [3.946, 4.764, 10.56], [4.248, 1.851, 1.358], [7.272, 8.35, 4.982], [10.86, 1.068, 0.839], [3.541, 5.849, 7.126], [5.943, 0.371, 2.858], [3.154, 10.66, 1.729], [4.965, 9.456, 4.153], [10.113, 10.279, 2.615], [3.543, 1.222, 3.883], [9.958, 4.518, 2.637], [1.067, 6.3, 9.02], [10.726, 2.956, 4.687], [0.897, 0.425, 3.865], [1.095, 8.951, 3.294], [2.198, 3.809, 2.418], [10.372, 7.703, 10.535], [10.98, 9.452, 5.269], [2.119, 7.003, 4.548], [2.674, 9.069, 8.594], [5.712, 10.746, 11.131], [7.71, 5.529, 4.814], [8.426, 11.128, 0.492], [11.336, 11.045, 7.755], [8.851, 6.996, 1.485], [1.983, 2.12, 5.912], [1.019, 4.495, 6.493], [4.983, 9.067, 7.04], [0.707, 10.037, 10.529], [6.485, 2.975, 10.518], [9.38, 0.335, 5.804], [6.577, 4.881, 8.447], [0.221, 6.319, 1.269], [5.627, 7.041, 9.994], [8.55, 0.484, 8.519], [2.901, 10.819, 5.992], [8.52, 1.274, 2.732], [6.526, 1.96, 7.736], [8.695, 2.731, 6.624], [2.117, 1.336, 10.53], [7.297, 7.465, 7.702], [2.205, 3.211, 8.467]]}}, "structure_relaxed_by_dft": {"cubic_cell_side_angstrom": 11.349, "positions_angstrom": {"Al": [[0.529, 7.844, 4.765], [2.21, 0.688, 4.941], [7.991, 1.064, 6.863], [2.622, 3.614, 6.708], [6.974, 6.482, 9.047], [0.349, 5.737, 7.463], [5.532, 8.465, 5.478], [7.071, 9.842, 0.423], [3.561, 10.07, 7.427], [8.736, 7.503, 11.118], [9.568, 0.319, 1.729], [0.022, 10.288, 3.791], [10.15, 6.189, 2.346], [3.357, 6.156, 5.413], [10.16, 10.381, 6.591], [1.247, 2.726, 9.79], [4.247, 0.434, 2.473]], "La": [[6.809, 6.872, 3.084], [0.712, 4.546, 4.071], [0.333, 8.697, 0.977], [3.253, 10.488, 10.622], [1.605, 1.761, 1.498], [7.035, 9.766, 8.345], [3.561, 6.775, 9.102], [10.375, 0.299, 9.951], [10.72, 5.286, 10.362], [0.304, 8.681, 8.625], [6.721, 1.572, 1.012], [7.519, 10.486, 3.878], [4.469, 2.434, 9.258], [4.992, 1.132, 5.977], [4.533, 3.554, 3.125], [8.501, 3.276, 3.984], [8.996, 7.064, 6.186], [2.475, 5.512, 0.834], [8.163, 3.226, 8.804], [11.074, 2.129, 6.701], [6.029, 5.074, 0.125], [5.878, 4.68, 6.299], [3.458, 8.474, 2.814]], "O": [[7.79, 8.821, 10.521], [8.184, 6.003, 10.31], [4.637, 6.008, 2.051], [9.352, 9.144, 7.534], [6.877, 11.15, 6.193], [6.049, 2.914, 4.811], [10.615, 6.85, 3.942], [1.063, 3.846, 11.137], [10.855, 2.549, 9.29], [4.215, 0.041, 8.436], [3.285, 4.443, 5.007], [2.553, 8.002, 0.522], [4.944, 6.836, 4.974], [4.298, 3.105, 7.075], [0.214, 7.215, 6.491], [6.893, 8.99, 1.954], [6.666, 3.818, 2.029], [10.042, 5.372, 7.993], [3.97, 4.748, 10.552], [4.252, 1.839, 1.338], [7.266, 8.345, 4.97], [10.852, 1.055, 0.839], [3.568, 5.852, 7.113], [5.918, 0.387, 2.896], [3.129, 10.653, 1.731], [4.961, 9.456, 4.153], [10.085, 10.243, 2.613], [3.499, 1.233, 3.855], [9.93, 4.52, 2.613], [1.069, 6.284, 9.015], [10.718, 2.973, 4.681], [0.859, 0.429, 3.882], [1.093, 8.948, 3.318], [2.191, 3.803, 2.411], [10.377, 7.706, 10.517], [10.933, 9.425, 5.276], [2.112, 6.985, 4.544], [2.681, 9.047, 8.588], [5.7, 10.722, 11.103], [7.716, 5.527, 4.815], [8.415, 11.102, 0.484], [11.325, 11.045, 7.736], [8.844, 7.004, 1.475], [1.987, 2.105, 5.919], [1.022, 4.49, 6.485], [4.98, 9.048, 7.034], [0.711, 10.033, 10.517], [6.521, 2.957, 10.518], [9.353, 0.338, 5.79], [6.548, 4.881, 8.481], [0.233, 6.321, 1.292], [5.628, 7.063, 9.997], [8.543, 0.498, 8.504], [2.895, 10.792, 5.977], [8.506, 1.258, 2.72], [6.522, 1.981, 7.709], [8.682, 2.741, 6.608], [2.114, 1.339, 10.514], [7.265, 7.452, 7.672], [2.205, 3.224, 8.459]]}}, "run_times": ["melt and quench on the learned potential PET-MAD-S 1.6 (with VASP's single points, to correct its pressure), 6 runs (100 atoms): 6,415 to 9,194 s each on 4 vCPUs (AMD EPYC, Intel Xeon).", "r²SCAN+rVV10 relaxation in VASP, 6 runs (100 atoms): 487 to 689 s each on 16 vCPUs (AMD EPYC).", "r²SCAN response to a field in VASP, 4 runs (100 atoms): 2,540 to 3,140 s each on 16 vCPUs (AMD EPYC, Intel Xeon).", "r²SCAN+rVV10 force constants in VASP, 4 runs (100 atoms): 886 to 1,556 s each on 16 vCPUs (AMD EPYC).", "r²SCAN+rVV10 elastic constants in VASP, 6 runs (100 atoms): 1,343 to 2,315 s each on 16 vCPUs (AMD EPYC).", "HSE06 levels in VASP, 4 runs (100 atoms): 283 to 625 s each on 16 vCPUs (AMD EPYC, Intel Xeon).", "r²SCAN optical spectrum in VASP, 4 runs (100 atoms): 888 to 1,522 s each on 16 vCPUs (AMD EPYC)."]}